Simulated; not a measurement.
{"title": "A matched pair for the selective deposition of Mo: MoCl₅, with SiMe₃(NMe₂) as the inhibitor, on Cu(100) and on SiO₂", "precursor": "MoCl₅ [molybdenum pentachloride]", "inhibitor": "SiMe₃(NMe₂) [(dimethylamino)trimethylsilane]", "co-reactant": "H₂ [hydrogen]", "series": ["Selective deposition: MoCl₅ [molybdenum pentachloride], after SiMe₃(NMe₂) [(dimethylamino)trimethylsilane], on two surfaces. The first is each member in turn, and the second is amorphous SiO₂ with 4.1 OH per nm²"], "method": "Plane-wave PAW DFT, on periodic slabs. Learned potentials quenched any glass and proposed the poses and paths, and r²SCAN+rVV10 refined the lowest, so it gives the structures, bond lengths and charges. The other functionals' energies are single points on those structures, with hybrids only where the slab has a gap. A lower pose or path may exist, and only a few sorts of first reaction were searched. On a layer those were up to three sorts at what is left of the surface, and one attack on the inhibitor.", "known_errors": "Such calculations failed our test of whether they predict a measured selectivity. A kinetic rule, which we fixed beforehand, turned their energies into a call of growth on one surface, on the other, or with no selectivity. It was right for 22 of 50 published cases (44%), where always saying “no selectivity” is right for 25. Of the 25 selective cases it got 6 and had 3 backwards, and it called 9 of the other 25 selective. Where all the functionals agreed it was right for 19 of 38. On 24 further cases it got 11, as does that same guess. This tests the slabs, the energies and that rule together, and says nothing of any one energy's accuracy. The simpler comparisons of rates that are given here weren't tested themselves, and neither they nor the methods' agreement should be read as a forecast of whether or where a film grows. Each surface is one small, ideal patch, which is taken to stay as it is. A rate is that of the most reactive site that was found, however scarce, so a face with few such sites can seem as reactive as one with many. Steps, grain boundaries, dirt, later reactions, the precursor's decomposition in the gas and the growth of nuclei are left out, so a ratio of first steps' rates isn't a film's selectivity. This method's transition states missed our check against measurements: r²SCAN+rVV10 put 18 of 19, mostly of small molecules on silicon and metals, lower against the gas than experiments do, and was off by 0.38 eV on average (76% of their mean size, or 3.7 decades in a rate at 250 °C), and rev-vdW-DF2 by 0.30 eV (59%). A second check judged r²SCAN+rVV10's mean errors by pass marks that we fixed beforehand. Its measurements are mostly of small molecules, and its desorptions mostly of weakly bound ones, near 200 K. The 55 free-energy barriers to desorption from metals were 22% off, mostly too high, which passes, but is no better than guessing one value for all (rev-vdW-DF2 was 30% off, mostly too low, and misses). Without Au and Ag r²SCAN+rVV10's error is 32%, which would miss. The 31 on bare oxides and graphite were 18% off, which passes (rev-vdW-DF2 was 29% off, and misses). The 20 prefactors of desorption were 1.5 decades off, mostly too high, which only just passes, but is no better than guessing one value for all. The 16 free-energy barriers to a first reaction on metals were 26% off, mostly too low, which misses (rev-vdW-DF2 was 26% off, mostly too low, and misses). The 14 free-energy barriers to a layer's decomposition on metals were 51% off, mostly too high, which misses, and is no better than guessing one value for all (rev-vdW-DF2 was 50% off, and misses). The worst was four times too high, in a perfect layer that left its fragments no free site, and 3 more layers gave no value. The 10 chances that a precursor reacts at a collision were 4.2 decades off, too high in 8, which misses, and is no better than guessing one value for all (rev-vdW-DF2 was 4.0 decades off, too high in 8, and misses). About half of those references are our estimates from the dose that saturates a face, whereas the calculation is for its best site. The 12 chances that H₂ or CH₄ reacts at a collision with a metal were 1.6 decades off, too high in 12, which passes (rev-vdW-DF2 was 1.0 decades off, too high in 10, and passes). The 43 full layers' densities were 27% off, which misses. On metals the outcome was right for 42 of 43 molecules that react on heating, and 18 of 27 that leave whole, which misses. Another 5 of its slowest cases hadn't ended. No rate was checked for a precursor of Mo, Ru or Hf, on a native oxide, or for any precursor on a layer. The SiO₂ slab isn't in its lowest form. The values here count from the slab as it was prepared, unless they say otherwise.", "definitions": "Energies are electronic ones, in eV, with no zero-point term. A binding energy, a top and a reaction energy count from the surface and the molecule apart, and are negative where they lie lower. A reaction's top is its highest saddle, or what stands in for one, and its products may lie higher still. Its barrier is that top above the whole molecule's bound state, as it's given. No barrier was searched between that state and the gas or a path's start, so the desorption barrier is taken as the binding's size. A reaction's values are those of the site where its path was followed, and its product may lie lower at another. A table of the fastest reaction's rates takes each method's own fastest at each temperature. But on a layer each reaction's way in from the gas was followed too, and gives the top where it's the harder step. A layer's loss counts from the intact layer, with any co-reactant apart. It's that of one of the better-held molecules, so a weaker one may go sooner, and the last ones later. A method that has no value for it is given r²SCAN+rVV10's in the fates. Those and the uptakes are a freshly dosed layer's, before any co-reactant. A star marks what is bound to the surface, and ·H a molecule or ligand that has taken up a hydrogen.", "rates": {"about": "Rates are by transition-state theory, from each named method's energies on r²SCAN+rVV10's structures, with a value for each temperature. The spread is the range of the methods' logarithms. rev-vdW-DF2 and optB88-vdW are close kin, so their agreement shows little. Gases are ideal, with their translation, rigid rotation, symmetry number and spin. Calculated vibrations are r²SCAN+rVV10's harmonic ones, of the whole molecule and of the surface's light atoms that it engages. A small imaginary one counts as real, and any under 50 cm⁻¹ is raised to that. Vibrations from the clean face are r²SCAN+rVV10's harmonic ones for the same sort of state without the inhibitor, so they leave out any entropy that crowding takes. Estimated vibrations come from a rule of ours, which turns a gas's rigid motions into soft vibrations and is fitted to calculated ones, so their prefactors are only typical ones. On 919 calculated states, most of them outside that fit, it misses the free energy's thermal part by 12% on average (about 13-fold in a rate at 280 °C), and by far more with bulky ligands, so it's shifted to match a like calculated state where there is one. Every site is taken to cover 0.2 nm², to match the calculated one, to ignore its neighbours and to trap each molecule that strikes it while it's empty. Desorption follows from that by detailed balance. “At once” marks a constant over kT/h, about 10¹³ s⁻¹, where this theory fails and no spread is given. A reaction's rate is how fast an unreacted site is converted for good, if that were its only reaction. A product can fall back until its by-product leaves, or until a further step uses it up, which is assumed to take a second. Only the time that a site spends unreacted is counted, so a rate can exceed that step's. A reaction with no barrier, whose product lies below the bound molecule, is taken straight from the gas, with no wait as that molecule, so its rate is an upper limit. A layer's group that leaves as a molecule counts as lost only once it's in the gas. An H atom that splits off an arriving molecule on a metal is assumed not to return. The rate includes the wait for a molecule, so it can't exceed the collisions, and methods that all reach that limit may still differ on the barrier. Tunnelling, other conformers and a weakly bound molecule's free gliding are left out, so the spread isn't the whole error. These are single steps on an ideal face, and not rates of growth.", "celsius": [250, 400, 550], "pressures_Pa": {"precursor": 10, "inhibitor": 100, "co-reactant": 100}}, "surfaces": {"Cu(100)": {"is": "bare Cu(100)", "work_function_eV": {"r²SCAN+rVV10": 4.66}}, "SiO₂": {"is": "amorphous SiO₂ with 4.1 OH per nm²", "note": "This is one patch of 1.5 nm² of one glass, whose sites differ from each other and from other patches'. It has strained small rings, and hollows about 5 Å deep.", "slab's_band_edges_from_the_vacuum_eV": {"r²SCAN+rVV10": {"highest_filled": -8.15, "lowest_empty": -1.93}, "HSE06-D3(BJ)": {"highest_filled": -9.09, "lowest_empty": -1.75}}}}, "precursor_on_the_clean_surfaces": {"Cu(100)": {"cell": "1.01 nm², 64 atoms before the gas, 4×4 k-points and 510 eV", "whole_molecule": {"held_by": "6 bonds between its Cl and the face's Cu and 4 bonds between its Mo and the face's Cu", "shortest_distances_Å": {"its Cl to the face's Cu": 2.28, "its Mo to the face's Cu": 2.75}, "its_most_stretched_bond": "Mo–Cl, by 14%", "bader_charge_of_the_bound_molecule_e": -1.25, "binding_energy_eV": {"r²SCAN+rVV10": -4.44, "rev-vdW-DF2": -3.18, "optB88-vdW": -3.24, "spread": "1.26 eV (28%)"}, "vibrations": "calculated", "desorption": {"log10_prefactor_per_second_at_400_C": 17.2, "log10_rate_constant_per_second": {"r²SCAN+rVV10": [-24.3, -15.0, -9.2], "rev-vdW-DF2": [-12.1, -5.5, -1.4], "optB88-vdW": [-12.7, -6.0, -1.8], "spread": [12.2, 9.5, 7.8]}}}, "fastest_reaction_by_r²SCAN+rVV10_at_400_C": {"equation": "MoCl₅ → MoCl₄* + Cl*", "doubts": ["Some of these results are doubtful; see the notes after them."], "sort": "scission of its Mo–Cl bond", "lengths_at_its_top_Å": {"Mo–Cl, parting": 3.61}, "bader_charge_of_the_gas's_atoms_at_its_end_e": -1.66, "barrier_eV": {"r²SCAN+rVV10": 0.25, "rev-vdW-DF2": 0.22, "optB88-vdW": 0.23, "spread": "0.03 eV (12%)"}, "top_eV": {"r²SCAN+rVV10": -4.2, "rev-vdW-DF2": -2.96, "optB88-vdW": -3.01, "spread": "1.24 eV (30%)"}, "reaction_energy_eV": {"r²SCAN+rVV10": -4.84, "rev-vdW-DF2": -3.41, "optB88-vdW": -3.47, "spread": "1.43 eV (30%)"}, "vibrations": "calculated", "log10_prefactor_per_second_at_400_C": 12.9, "notes_on_the_results": {"doubts": ["By r²SCAN+rVV10 at 400 °C its product mostly falls back, so its rate rests on the assumed further step, and would be higher if that is quicker, as when its parts move apart on the metal or one of them desorbs.", "Its saddle is very loose, or another motion's."]}}, "log10_rate_of_the_fastest_reaction_per_site_per_second": {"r²SCAN+rVV10": [3.9, 3.3, 2.8], "rev-vdW-DF2": [2.6, 2.1, 1.8], "optB88-vdW": [2.6, 2.1, 1.8], "spread": [1.3, 1.2, 1.0]}}, "SiO₂": {"cell": "1.45 nm², 101 atoms before the gas, 1×1 k-points and 540 eV", "whole_molecule": {"held_by": "1 bond between its Mo and the face's O and 1 hydrogen bond between its Cl and the face's H", "shortest_distances_Å": {"its Mo to the face's O": 2.28, "its Cl to the face's H": 2.11}, "bader_charge_of_the_bound_molecule_e": -0.04, "binding_energy_eV": {"r²SCAN+rVV10": -1.08, "rev-vdW-DF2": -0.9, "optB88-vdW": -1.18, "HSE06-D3(BJ)": -1.15, "spread": "0.28 eV (26%)"}, "vibrations": "calculated", "desorption": {"log10_prefactor_per_second_at_400_C": 17.6, "log10_rate_constant_per_second": {"r²SCAN+rVV10": [8.3, 10.4, 11.7], "rev-vdW-DF2": [10.0, 11.7, 12.8], "optB88-vdW": [7.4, 9.7, 11.1], "HSE06-D3(BJ)": [7.6, 9.9, 11.3], "spread": [2.6, 2.0, 1.7]}}}, "fastest_reaction_by_r²SCAN+rVV10_at_400_C": {"equation": "O–H* + MoCl₅ → O–MoCl₄* + HCl", "doubts": ["Some of these results are doubtful; see the notes after them."], "sort": "exchange of its Cl with the face's O–H", "lengths_at_its_top_Å": {"O–H, parting": 1.83, "H–Cl, forming": 1.31, "Mo–O, forming": 1.96}, "barrier_eV": {"r²SCAN+rVV10": 0.66, "rev-vdW-DF2": 0.6, "optB88-vdW": 0.56, "HSE06-D3(BJ)": 0.64, "spread": "0.10 eV (15%)"}, "top_eV": {"r²SCAN+rVV10": -0.41, "rev-vdW-DF2": -0.31, "optB88-vdW": -0.62, "HSE06-D3(BJ)": -0.51, "spread": "0.31 eV (76%)"}, "reaction_energy_with_the_by_product_in_the_gas_eV": {"r²SCAN+rVV10": -0.2, "rev-vdW-DF2": -0.15, "optB88-vdW": -0.4, "HSE06-D3(BJ)": -0.35, "spread": "0.25 eV (125%)"}, "the_same_with_the_product_settled_to_a_lower_form_which_the_rates_do_not_use_eV": {"r²SCAN+rVV10": -0.67, "rev-vdW-DF2": -0.5, "optB88-vdW": -0.65, "HSE06-D3(BJ)": -0.72, "spread": "0.22 eV (33%)"}, "desorption_barrier_of_the_by_product_eV": {"r²SCAN+rVV10": 0.34, "rev-vdW-DF2": 0.31, "optB88-vdW": 0.4, "HSE06-D3(BJ)": 0.37, "spread": "0.09 eV (26%)"}, "vibrations": "calculated", "log10_prefactor_per_second_at_400_C": 13.3, "notes_on_the_results": {"doubts": ["Another proposed path, which might be lower, came to nothing in DFT."]}}, "log10_rate_of_the_fastest_reaction_per_site_per_second": {"r²SCAN+rVV10": [3.1, 2.3, 1.8], "rev-vdW-DF2": [2.2, 1.6, 1.2], "optB88-vdW": [4.1, 3.7, 3.1], "HSE06-D3(BJ)": [3.8, 3.0, 2.4], "spread": [1.9, 2.1, 1.9]}, "other_reactions": [{"equation": "MoCl₅ → MoCl₄* + Cl*", "no_result": "DFT followed it, but its top, its product or its rate was unsound, so its values are left out. As calculated it wasn't clearly faster than those that are given, though it might be."}]}}, "inhibitor_on_the_clean_surfaces": {"Cu(100)": {"cell": "1.01 nm², 64 atoms before the gas, 4×4 k-points and 510 eV", "whole_molecule": {"held_by": "1 bond between its N and the face's Cu", "shortest_distances_Å": {"its N to the face's Cu": 2.26}, "its_most_stretched_bond": "Si–N, by 4%", "bader_charge_of_the_bound_molecule_e": -0.02, "binding_energy_eV": {"r²SCAN+rVV10": -1.08, "rev-vdW-DF2": -0.77, "optB88-vdW": -0.9, "spread": "0.31 eV (29%)"}, "vibrations": "calculated", "desorption": {"log10_prefactor_per_second_at_400_C": 17.6, "log10_rate_constant_per_second": {"r²SCAN+rVV10": [8.1, 10.3, 11.6], "rev-vdW-DF2": [11.2, 12.6, "at once"], "optB88-vdW": [9.9, 11.6, 12.7], "spread": [3.1, 2.3, null]}}}, "fastest_reaction_by_r²SCAN+rVV10_at_400_C": {"equation": "SiMe₃(NMe₂) → C₅H₁₄NSi* + H*, by C–H scission", "doubts": ["Some of these results are doubtful; see the notes after them."], "sort": "scission of one of its C–H bonds", "lengths_at_its_top_Å": {"C–H, parting": 1.65}, "bader_charge_of_the_gas's_atoms_at_its_end_e": -0.69, "barrier_eV": {"r²SCAN+rVV10": 1.14, "rev-vdW-DF2": 1.23, "optB88-vdW": 1.34, "spread": "0.20 eV (18%)"}, "top_eV": {"r²SCAN+rVV10": 0.06, "rev-vdW-DF2": 0.46, "optB88-vdW": 0.44, "spread": "0.40 eV"}, "reaction_energy_eV": {"r²SCAN+rVV10": -0.87, "rev-vdW-DF2": -0.3, "optB88-vdW": -0.31, "spread": "0.57 eV (66%)"}, "vibrations": "calculated", "log10_prefactor_per_second_at_400_C": 12.3, "notes_on_the_results": {"doubts": ["By r²SCAN+rVV10 at 400 °C its H could return within a second, so its rate holds only if that H is carried off."]}}, "log10_rate_of_the_fastest_reaction_per_site_per_second": {"r²SCAN+rVV10": [-0.2, -0.2, -0.2], "rev-vdW-DF2": [-4.1, -3.3, -2.7], "optB88-vdW": [-3.8, -3.1, -2.5], "spread": [3.9, 3.1, 2.5]}, "other_reactions": [{"equation": "SiMe₃(NMe₂) → SiMe₃* + NMe₂*", "doubts": ["Some of these results are doubtful; see the notes after them."], "r²SCAN+rVV10": {"top_eV": 0.62, "reaction_energy_eV": -0.81}, "notes_on_the_results": {"doubts": ["At 400 °C its product mostly falls back.", "Another proposed path, which might be lower, came to nothing in DFT."]}}]}, "SiO₂": {"cell": "1.45 nm², 101 atoms before the gas, 1×1 k-points and 540 eV", "whole_molecule": {"held_by": "1 hydrogen bond between its N and the face's H", "shortest_distances_Å": {"its N to the face's H": 1.61}, "its_most_stretched_bond": "Si–N, by 3%", "bader_charge_of_the_bound_molecule_e": 0.12, "binding_energy_eV": {"r²SCAN+rVV10": -1.08, "rev-vdW-DF2": -1.06, "optB88-vdW": -1.3, "HSE06-D3(BJ)": -1.18, "ωB97M-V": -1.06, "spread": "0.24 eV (22%)"}, "vibrations": "calculated", "desorption": {"log10_prefactor_per_second_at_400_C": 18.2, "log10_rate_constant_per_second": {"r²SCAN+rVV10": [8.8, 10.9, 12.2], "rev-vdW-DF2": [9.0, 11.1, 12.4], "optB88-vdW": [6.7, 9.3, 10.9], "HSE06-D3(BJ)": [7.9, 10.2, 11.7], "ωB97M-V": [9.1, 11.1, 12.4], "spread": [2.4, 1.8, 1.5]}}}, "fastest_reaction_by_r²SCAN+rVV10_at_400_C": {"equation": "O–H* + SiMe₃(NMe₂) → O–SiMe₃* + HNMe₂", "doubts": ["Some of these results are doubtful; see the notes after them."], "sort": "exchange of its NMe₂ with the face's O–H", "lengths_at_its_top_Å": {"O–H, parting": 2.16, "H–N, forming": 1.02, "Si–O, forming": 1.93}, "barrier_eV": {"r²SCAN+rVV10": 0.45, "rev-vdW-DF2": 0.48, "optB88-vdW": 0.43, "HSE06-D3(BJ)": 0.54, "ωB97M-V": 0.38, "spread": "0.16 eV (36%)"}, "top_eV": {"r²SCAN+rVV10": -0.64, "rev-vdW-DF2": -0.59, "optB88-vdW": -0.87, "HSE06-D3(BJ)": -0.64, "ωB97M-V": -0.68, "spread": "0.28 eV (44%)"}, "reaction_energy_with_the_by_product_in_the_gas_eV": {"r²SCAN+rVV10": -0.99, "rev-vdW-DF2": -0.92, "optB88-vdW": -1.02, "HSE06-D3(BJ)": -1.01, "ωB97M-V": -1.0, "spread": "0.10 eV (10%)"}, "desorption_barrier_of_the_by_product_eV": {"r²SCAN+rVV10": 0.51, "rev-vdW-DF2": 0.47, "optB88-vdW": 0.66, "HSE06-D3(BJ)": 0.54, "ωB97M-V": 0.54, "spread": "0.19 eV (37%)"}, "vibrations": "calculated", "log10_prefactor_per_second_at_400_C": 12.1, "notes_on_the_results": {"doubts": ["An approximate top stands in for its transition state, so its rate is rough.", "Its top is a saddle that a separate search of ours found, and wasn't converged again here."]}}, "log10_rate_of_the_fastest_reaction_per_site_per_second": {"r²SCAN+rVV10": [3.3, 2.4, 1.7], "rev-vdW-DF2": [2.8, 2.0, 1.4], "optB88-vdW": [5.1, 4.1, 3.2], "HSE06-D3(BJ)": [3.3, 2.3, 1.7], "ωB97M-V": [3.7, 2.6, 2.0], "spread": [2.3, 2.1, 1.8]}}}, "inhibitor_layers": {"Cu(100)": {"form": "a layer of SiC₅H₁₄N from SiMe₃(NMe₂), held by C–Cu and N–Cu bonds (SiMe₃(NMe₂) → SiC₅H₁₄N* + ½ H₂)", "doubts": ["Some of these results are doubtful; see the notes after them."], "molecules_in_the_cell": 2, "molecules_per_nm2": 2.0, "height_Å": 5.5, "bonds_to_the_face": {"C–Cu": {"for_each_molecule": 1.5, "mean_Å": 2.1}, "N–Cu": {"for_each_molecule": 1.0, "mean_Å": 2.19}}, "share_of_the_face_hidden_from_above": 0.82, "widest_opening_from_above_Å": 2.3, "widest_opening_with_one_missing_Å": 6.1, "energy_of_adding_the_first_eV": {"rev-vdW-DF2": -0.16, "optB88-vdW": -0.24}, "loss_by_heat": {"equation": "C₅H₁₄NSi* → CH₂* + C₄H₁₂NSi*", "doubts": ["Only the scission of one of each molecule's Si–C bonds was searched. Its other bonds may part far sooner.", "Some of these results are doubtful; see the notes after them."], "top_eV": {"r²SCAN+rVV10": 0.97, "rev-vdW-DF2": 0.99, "optB88-vdW": 1.08, "spread": "0.11 eV (11%)"}, "reaction_energy_eV": {"r²SCAN+rVV10": 0.93, "rev-vdW-DF2": 1.0, "optB88-vdW": 1.11, "spread": "0.18 eV (19%)"}, "vibrations": "estimated", "log10_rate_of_crossing_its_top_per_molecule_per_second": {"r²SCAN+rVV10": [3.7, 5.9, 7.3], "rev-vdW-DF2": [3.4, 5.6, 7.1], "optB88-vdW": [2.3, 4.8, 6.4], "spread": [1.4, 1.1, 0.9]}, "notes_on_the_results": {"doubts": ["By r²SCAN+rVV10 at 400 °C its product mostly falls back, so its rate of crossing is an upper limit on its decomposing by this path.", "Its top has no imaginary vibration among the atoms that were moved, so it's very flat, or needs more of the face to move.", "In C₅H₁₄NSi* → CH₂* + C₄H₁₂NSi* nothing was followed to the gas. Its products lie where the path ended, which may be far above their lowest places. So the molecule may decompose nearly as fast as it crosses that top."]}}, "notes_on_the_results": {"doubts": ["At 200 °C, with the inhibitor at 100 Pa and what it gives off at 0.1 Pa, this layer's free energy is about 0.3 eV a cell above that of the clean face, by r²SCAN+rVV10 and a lone molecule's thermal terms. So it would fill only with more of the inhibitor, or less of that gas.", "The program warned of the cell with 3 molecules (density in vacuum)."]}}, "SiO₂": {"form": "a layer of SiC₃H₉ from SiMe₃(NMe₂), held by Si–O bonds, in place of some of the face's H (SiMe₃(NMe₂) + H* → SiC₃H₉* + C₂H₇N)", "molecules_in_the_cell": 4, "molecules_per_nm2": 2.8, "height_Å": 3.1, "bonds_to_the_face": {"Si–O": {"for_each_molecule": 1.0, "mean_Å": 1.67}}, "share_of_the_face_hidden_from_above": 0.79, "widest_opening_from_above_Å": 3.2, "widest_opening_with_one_missing_Å": 5.1, "face's_protons_left_in_the_cell": {"O–H": 2}, "energy_of_adding_the_first_eV": {"r²SCAN+rVV10": -1.06, "rev-vdW-DF2": -0.97, "optB88-vdW": -1.11, "HSE06-D3(BJ)": -1.12, "ωB97M-V": -1.06, "spread": "0.15 eV (14%)"}, "loss_by_heat": {"equation": "C₃H₉OSi* + H* → C₃H₁₀OSi", "doubts": ["Some of these results are doubtful; see the notes after them."], "top_eV": {"r²SCAN+rVV10": 1.49, "rev-vdW-DF2": 1.39, "optB88-vdW": 1.46, "HSE06-D3(BJ)": 1.59, "ωB97M-V": 1.52, "spread": "0.20 eV (13%)"}, "reaction_energy_with_the_by_product_in_the_gas_eV": {"r²SCAN+rVV10": 2.16, "rev-vdW-DF2": 1.95, "optB88-vdW": 2.21, "HSE06-D3(BJ)": 2.31, "ωB97M-V": 2.17, "spread": "0.36 eV (17%)"}, "vibrations": "calculated and estimated", "log10_rate_per_molecule_per_second": {"r²SCAN+rVV10": [-1.4, 2.0, 4.1], "rev-vdW-DF2": [-0.4, 2.7, 4.7], "optB88-vdW": [-1.5, 2.2, 4.3], "HSE06-D3(BJ)": [-2.5, 1.3, 3.5], "ωB97M-V": [-1.7, 1.8, 3.9], "spread": [2.1, 1.4, 1.2]}, "notes_on_the_results": {"doubts": ["Its top has no imaginary vibration among the atoms that were moved, so it's very flat, or needs more of the face to move.", "A path with a saddle 0.28 eV lower was passed over, for its poorer product or its other stages.", "The step C₃H₉OSi* + H* → C₃H₁₀OSi uses up a cell's 2 remaining acidic H, so by itself it can take at most 2 of its 4 molecules, and only thins the layer.", "The layer is crowded, in that its weakest molecule gains 0.4 eV less than a lone one in r²SCAN+rVV10. Any one molecule's loss can relieve that, so a fast loss may only thin the layer."]}}, "loss_by_H₂": {"equation": "C₃H₉Si* + H₂ → C₃H₁₀Si + H*", "doubts": ["Some of these results are doubtful; see the notes after them."], "top_eV": {"r²SCAN+rVV10": 2.46, "rev-vdW-DF2": 2.38, "optB88-vdW": 2.44, "HSE06-D3(BJ)": 2.45, "ωB97M-V": 2.59, "spread": "0.21 eV (9%)"}, "reaction_energy_with_the_by_product_in_the_gas_eV": {"rev-vdW-DF2": 1.13, "optB88-vdW": 1.4, "HSE06-D3(BJ)": 1.21, "ωB97M-V": 1.29}, "vibrations": "calculated", "log10_rate_per_molecule_per_second": {"rev-vdW-DF2": [-19.4, -14.2, -10.9], "optB88-vdW": [-20.0, -14.7, -11.3], "HSE06-D3(BJ)": [-14.7, -11.3], "ωB97M-V": [-21.4, -15.8, -12.2]}, "notes_on_the_results": {"doubts": ["The layer is crowded, in that its weakest molecule gains 0.4 eV less than a lone one in r²SCAN+rVV10. Any one molecule's loss can relieve that, so a fast loss may only thin the layer."]}}}}, "precursor_on_a_full_layer": {"Cu(100)": {"note": "These take the layer as given, though r²SCAN+rVV10 doesn't show it to stay at 250 or 400 or 550 °C.", "cell": "1.01 nm², with 106 atoms in the slab and its layer, 2×2 k-points and a cutoff of 510 eV", "doubts": ["Some of these results are doubtful; see the notes after them."], "not_searched": ["No further reaction was searched, since in the learned potential the precursor reacts freely with the face itself."], "whole_molecule": {"held_by": "the charge that it has traded with the surface, with no bond or hydrogen bond, going by distances", "shortest_distances_Å": {"its Cl to the face's Cu": 3.1}, "height_of_its_Mo_above_the_undisturbed_layer's_highest_heavy_atom_Å": 0.4, "bader_charge_of_the_bound_molecule_e": -0.88, "binding_energy_eV": {"r²SCAN+rVV10": -2.11, "rev-vdW-DF2": -1.45, "optB88-vdW": -1.69, "spread": "0.66 eV (31%)"}, "vibrations": "estimated", "desorption": {"log10_prefactor_per_second_at_400_C": 16.8, "log10_rate_constant_per_second": {"r²SCAN+rVV10": [-2.1, 2.2, 4.8], "rev-vdW-DF2": [4.3, 7.1, 8.8], "optB88-vdW": [1.9, 5.3, 7.4], "spread": [6.4, 4.9, 4.0]}}}, "fastest_reaction_by_r²SCAN+rVV10_at_400_C": {"equation": "MoCl₅ → MoCl₄* + Cl*", "doubts": ["Some of these results are doubtful; see the notes after them."], "sort": "scission of its Mo–Cl bond", "lengths_at_its_top_Å": {"Mo–Cl, parting": 2.94}, "barrier_eV": "Its top lies below the bound state that is given.", "top_eV": {"r²SCAN+rVV10": -2.23, "rev-vdW-DF2": -1.43, "optB88-vdW": -1.69, "spread": "0.80 eV (36%)"}, "reaction_energy_eV": {"r²SCAN+rVV10": -2.92, "rev-vdW-DF2": -1.99, "optB88-vdW": -2.27, "spread": "0.93 eV (32%)"}, "vibrations": "from the clean face and estimated", "notes_on_the_results": {"doubts": ["Its saddle wasn't followed down to the reactants and the products."]}}, "log10_rate_of_the_fastest_reaction_per_site_per_second": {"r²SCAN+rVV10": [4.1, 4.1, 3.8], "rev-vdW-DF2": [4.1, 1.1, -1.5], "optB88-vdW": [4.1, 3.1, 0.3], "spread": [0.0, 3.0, 5.3]}, "other_reactions": [{"equation": "MoCl₅ → its products* (Mo–Cl parted)", "doubts": ["Some of these results are doubtful; see the notes after them."], "r²SCAN+rVV10": {"reaction_energy_eV": -2.26}, "notes_on_the_results": {"doubts": ["No barrier was found.", "At 400 °C its product mostly falls back.", "That nothing hinders its way from the gas is the learned potential's finding alone."]}}], "notes_on_the_results": {"doubts": ["The bound precursor is partly or wholly an ion, with no bond to the face or the layer. Such ions repel, so this binding holds only for about one to a cell, and doesn't show that they would fill the sites. No hybrid checked that transfer of charge, which semilocal functionals tend to overstate."]}}, "SiO₂": {"note": "These take the layer as given, though r²SCAN+rVV10 doesn't show it to stay at 400 or 550 °C.", "cell": "1.45 nm², with 149 atoms in the slab and its layer, 1×1 k-points and a cutoff of 540 eV", "not_searched": ["The clean face's reaction MoCl₅ → MoCl₄* + Cl* wasn't searched here."], "whole_molecule": {"held_by": "no bond or hydrogen bond, going by distances", "shortest_distances_Å": {"its Cl to an inhibitor's H": 2.87}, "height_of_its_Mo_above_the_undisturbed_layer's_highest_heavy_atom_Å": 1.3, "bader_charge_of_the_bound_molecule_e": -0.01, "binding_energy_eV": {"r²SCAN+rVV10": -0.56, "rev-vdW-DF2": -0.51, "optB88-vdW": -0.76, "HSE06-D3(BJ)": -0.73, "spread": "0.25 eV (45%)"}, "vibrations": "estimated", "desorption": {"log10_rate_constant_per_second": {"r²SCAN+rVV10": [12.5, "at once", "at once"], "rev-vdW-DF2": [13.0, "at once", "at once"], "optB88-vdW": [10.6, 12.0, 12.8], "HSE06-D3(BJ)": [10.9, 12.2, 12.9], "spread": [2.4, null, null]}}}, "fastest_reaction_by_r²SCAN+rVV10_at_400_C": {"equation": "O–[C₃H₉Si]* + MoCl₅ → O–MoCl₄* + [C₃H₉Si]Cl, where the inhibitor's group is in square brackets", "sort": "an attack across the Si–O bond that anchors the inhibitor", "lengths_at_its_top_Å": {"Si–O, parting": 2.84, "Si–Cl, forming": 3.61, "Mo–O, forming": 1.97}, "barrier_eV": {"r²SCAN+rVV10": 1.67, "rev-vdW-DF2": 1.73, "optB88-vdW": 1.61, "HSE06-D3(BJ)": 1.74, "spread": "0.13 eV (8%)"}, "top_eV": {"r²SCAN+rVV10": 1.11, "rev-vdW-DF2": 1.22, "optB88-vdW": 0.86, "HSE06-D3(BJ)": 1.01, "spread": "0.36 eV (32%)"}, "reaction_energy_with_the_by_product_in_the_gas_eV": {"r²SCAN+rVV10": 0.11, "rev-vdW-DF2": 0.23, "optB88-vdW": 0.24, "HSE06-D3(BJ)": 0.0, "spread": "0.24 eV (218%)"}, "desorption_barrier_of_the_by_product_eV": {"r²SCAN+rVV10": 0.28, "rev-vdW-DF2": 0.19, "optB88-vdW": 0.57, "HSE06-D3(BJ)": 0.31, "spread": "0.38 eV (136%)"}, "vibrations": "estimated", "log10_prefactor_per_second_at_400_C": 12.2}, "log10_rate_of_the_fastest_reaction_per_site_per_second": {"r²SCAN+rVV10": [-12.0, -9.5, -7.8], "rev-vdW-DF2": [-13.1, -10.3, -8.5], "optB88-vdW": [-9.6, -7.6, -6.3], "HSE06-D3(BJ)": [-11.1, -8.7, -7.2], "spread": [3.5, 2.7, 2.2]}, "other_reactions": [{"equation": "O–H* + MoCl₅ → O–MoCl₄* + HCl", "doubts": ["Some of these results are doubtful; see the notes after them."], "r²SCAN+rVV10": {"top_eV": 1.68, "reaction_energy_with_the_by_product_in_the_gas_eV": 0.57}, "notes_on_the_results": {"doubts": ["Its saddle wasn't followed down to the reactants and the products."]}}]}}, "precursor_on_a_layer_with_one_molecule_missing": {"Cu(100)": {"note": "These take the layer as given, though r²SCAN+rVV10 doesn't show it to stay at 250 or 400 or 550 °C.", "cell": "1.01 nm², with 85 atoms in the slab and its layer, 2×2 k-points and a cutoff of 510 eV", "not_searched": ["No further reaction was searched, since in the learned potential the precursor reacts freely with the face itself."], "whole_molecule": {"held_by": "bonding of its Mo to the face's Cu and bonding of its Cl to the face's Cu", "shortest_distances_Å": {"its Cl to the face's Cu": 2.39, "its Mo to the face's Cu": 2.65}, "height_of_its_Mo_above_the_undisturbed_layer's_highest_heavy_atom_Å": -2.4, "bader_charge_of_the_bound_molecule_e": -1.47, "binding_energy_eV": {"r²SCAN+rVV10": -4.73, "rev-vdW-DF2": -3.43, "optB88-vdW": -3.61, "spread": "1.30 eV (27%)"}, "vibrations": "estimated", "desorption": {"log10_prefactor_per_second_at_400_C": 17.6, "log10_rate_constant_per_second": {"r²SCAN+rVV10": [-27.2, -17.2, -10.9], "rev-vdW-DF2": [-14.7, -7.5, -3.0], "optB88-vdW": [-16.5, -8.9, -4.1], "spread": [12.5, 9.7, 7.9]}}}, "fastest_reaction_by_r²SCAN+rVV10_at_400_C": {"equation": "MoCl₅ → MoCl₄* + Cl*", "doubts": ["Some of these results are doubtful; see the notes after them."], "sort": "scission of its Mo–Cl bond", "lengths_at_its_top_Å": {"Mo–Cl, parting": 3.35}, "barrier_eV": {"r²SCAN+rVV10": 0.42, "rev-vdW-DF2": 0.32, "optB88-vdW": 0.3, "spread": "0.12 eV (29%)"}, "top_eV": {"r²SCAN+rVV10": -4.31, "rev-vdW-DF2": -3.11, "optB88-vdW": -3.32, "spread": "1.20 eV (28%)"}, "reaction_energy_eV": {"r²SCAN+rVV10": -4.52, "rev-vdW-DF2": -3.31, "optB88-vdW": -3.49, "spread": "1.21 eV (27%)"}, "vibrations": "from the clean face and estimated", "log10_prefactor_per_second_at_400_C": 13.2, "notes_on_the_results": {"doubts": ["By r²SCAN+rVV10 at 400 °C its product mostly falls back, so its rate rests on the assumed further step, and would be higher if that is quicker, as when its parts move apart on the metal or one of them desorbs."]}}, "log10_rate_of_the_fastest_reaction_per_site_per_second": {"r²SCAN+rVV10": [-1.8, -1.3, -0.9], "rev-vdW-DF2": [-1.0, -0.6, -0.4], "optB88-vdW": [-1.0, -0.6, -0.4], "spread": [0.8, 0.7, 0.5]}}, "SiO₂": {"note": "These take the layer as given, though r²SCAN+rVV10 doesn't show it to stay at 400 or 550 °C.", "cell": "1.45 nm², with 137 atoms in the slab and its layer, 1×1 k-points and a cutoff of 540 eV", "not_searched": ["The clean face's reaction MoCl₅ → MoCl₄* + Cl* wasn't searched here."], "whole_molecule": {"held_by": "no bond or hydrogen bond, going by distances", "shortest_distances_Å": {"its Cl to the face's Si": 3.53}, "height_of_its_Mo_above_the_undisturbed_layer's_highest_heavy_atom_Å": 0.4, "bader_charge_of_the_bound_molecule_e": 0.0, "binding_energy_eV": {"r²SCAN+rVV10": -0.66, "rev-vdW-DF2": -0.58, "optB88-vdW": -0.86, "HSE06-D3(BJ)": -0.81, "spread": "0.28 eV (42%)"}, "vibrations": "estimated", "desorption": {"log10_prefactor_per_second_at_400_C": 16.5, "log10_rate_constant_per_second": {"r²SCAN+rVV10": [11.6, 12.7, "at once"], "rev-vdW-DF2": [12.4, "at once", "at once"], "optB88-vdW": [9.6, 11.2, 12.2], "HSE06-D3(BJ)": [10.1, 11.6, 12.5], "spread": [2.8, null, null]}}}, "fastest_reaction_by_r²SCAN+rVV10_at_400_C": {"equation": "O–H* + MoCl₅ → O–MoCl₄* + HCl", "sort": "exchange of its Cl with the face's O–H", "lengths_at_its_top_Å": {"O–H, parting": 1.31, "H–Cl, forming": 1.47, "Mo–O, forming": 1.99}, "barrier_eV": {"r²SCAN+rVV10": 0.84, "rev-vdW-DF2": 0.98, "optB88-vdW": 0.98, "HSE06-D3(BJ)": 1.0, "spread": "0.16 eV (19%)"}, "top_eV": {"r²SCAN+rVV10": 0.18, "rev-vdW-DF2": 0.41, "optB88-vdW": 0.12, "HSE06-D3(BJ)": 0.19, "spread": "0.29 eV (161%)"}, "reaction_energy_with_the_by_product_in_the_gas_eV": {"r²SCAN+rVV10": 0.12, "rev-vdW-DF2": 0.32, "optB88-vdW": 0.11, "HSE06-D3(BJ)": 0.03, "spread": "0.29 eV (242%)"}, "vibrations": "calculated and from the clean face and estimated", "log10_prefactor_per_second_at_400_C": 12.1, "notes_on_the_results": {"doubts": ["In DFT its products didn't keep the equation's bonds while they lay together on the surface, so only their energy apart is given."]}}, "log10_rate_of_the_fastest_reaction_per_site_per_second": {"r²SCAN+rVV10": [-2.1, -1.8, -1.5], "rev-vdW-DF2": [-4.3, -3.5, -3.0], "optB88-vdW": [-1.5, -1.3, -1.2], "HSE06-D3(BJ)": [-2.2, -1.9, -1.6], "spread": [2.8, 2.2, 1.8]}, "other_reactions": [{"equation": "O–[C₃H₉Si]* + MoCl₅ → O–MoCl₄* + [C₃H₉Si]Cl, where the inhibitor's group is in square brackets", "doubts": ["Some of these results are doubtful; see the notes after them."], "r²SCAN+rVV10": {"top_eV": 1.19, "reaction_energy_with_the_by_product_in_the_gas_eV": -0.05}, "notes_on_the_results": {"doubts": ["Its saddle wasn't followed down to the reactants and the products."]}}]}}, "comparison": {"about": "These are calculated steps on ideal slabs, and no forecast of whether or where a film grows, even where the methods agree. A rule that we built on such steps called 22 of 50 published cases of selective deposition rightly (44%), where always saying “no selectivity” gets 25. What follows comes from the same states as the rates above. The precursor's uptake is how often an empty site gains it for at least a second. Where the bound molecule stays that long, every collision is assumed to count, less any that a calculated saddle before that state turns back. Otherwise it's the collisions times the chance of its likeliest reaction that leaves its central atom there. It has a range where a product can fall back or carry that atom off, or where the whole molecule, if it ignored its neighbours, would fill most sites but leaves within a second, as the further step that uses that state up takes a second or no time. Where r²SCAN+rVV10 has a by-product leave within that second, its calculated exit is the further step, and gives no range. By our own criterion the inhibitor stays where a lone molecule takes the layer's form within 100 s at 100 Pa, and then can't return to the gas within a second. A form that loses an H to a metal, or an acidic one to a bare metallic nitride's N or a metal's adsorbed O (whose hop to the metal is assumed), stays instead unless it's over 0.2 eV uphill in free energy, with that H adsorbed or gone as H₂ at 0.1 Pa, and always where we lack the H's energy. The layer is then taken to be complete, unless heat removes one of its molecules, or takes one over the top of a scission on a metal (other than a β hydrogen's), within a second, which may only thin it, and the precursor then has no rate. Nor has it where a form that wouldn't last crosses such a top, or loses one of two fragments other than H, sooner than it returns to the gas. Otherwise, where no form stays the surface is taken to be clean, though a few molecules may still break there, and where only another form does, whose layer wasn't calculated, the precursor has no rate. A layer is full by our own cut-off on what a further molecule gains, and a missing molecule's site is as it was before the inhibitor came. Further bonds, cross-links and reactions of a molecule's leftover ligands are left out, and only a few sorts of loss were searched. A form that has given off a by-product is assumed not to return, though on a hydroxylated oxide it might, by taking a neighbouring OH's proton.", "the_inhibitor's_fate": {"Cu(100)": {"note": "These leave out a possible way of decomposing, which wasn't searched.", "r²SCAN+rVV10": ["thins or decomposes", "doesn't stay but may leave fragments", "doesn't stay but may leave fragments"], "rev-vdW-DF2": ["doesn't stay", "doesn't stay", "doesn't stay"], "optB88-vdW": ["doesn't stay", "doesn't stay", "doesn't stay"]}, "SiO₂": {"r²SCAN+rVV10": ["stays", "is thinned by heat", "is thinned by heat"], "rev-vdW-DF2": ["stays", "is thinned by heat", "is thinned by heat"], "optB88-vdW": ["stays", "is thinned by heat", "is thinned by heat"], "HSE06-D3(BJ)": ["stays", "is thinned by heat", "is thinned by heat"], "ωB97M-V": ["stays", "is thinned by heat", "is thinned by heat"]}}, "log10_of_the_precursor's_uptake_on_Cu(100)_over_that_on_SiO₂": {"without the inhibitor": {"r²SCAN+rVV10": [1.0, 1.8, 2.2], "rev-vdW-DF2": [2.0, 2.5, 2.8], "optB88-vdW": [0.0, 0.4, 1.0], "spread": [2.0, 2.1, 1.8]}}, "at_400_C": {"the inhibitor": "By r²SCAN+rVV10, on Cu(100) the inhibitor doesn't stay but may leave fragments, and on SiO₂ it is thinned by heat. On SiO₂ the inhibitor's own barrier is rough, as its top is no saddle. On SiO₂ heat removes a better-held molecule of the layer in very roughly 10^-2 s (C₃H₉OSi* + H* → C₃H₁₀OSi, +2.2 eV), but that uses up the acidic H, and so only thins it. What that leaves can differ from the calculated gap.", "without the inhibitor": "By r²SCAN+rVV10, on Cu(100) the precursor binds by 4.4 eV and stays, and is assumed to be taken up at every collision, which is an upper limit, as any barrier on its way in is left out. On SiO₂ the precursor is taken up by reacting (O–H* + MoCl₅ → O–MoCl₄* + HCl), at about 10^2 s⁻¹. On SiO₂ that reaction may have an easier way than the one that is given, so the rate may be too low. Its calculated uptake is at least tenfold faster on Cu(100) by r²SCAN+rVV10 and rev-vdW-DF2, but within tenfold on the two by optB88-vdW. It's over 1 s⁻¹ on both by all 3 methods."}}}